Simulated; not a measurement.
{"material": "amorphous Ga₁₁Te₈₉", "nominal_atomic_percent": {"Ga": 11.0, "Te": 89.0}, "how_its_cells_were_made": "A learned potential (a NEP) cooled 6 melts of about 100 atoms (starting temperature 1200 K) at 0.7 K/ps, under 0.3 GPa, and another, PET-MAD, annealed them. VASP, in r²SCAN+rVV10 without spin, then relaxed each glass's atoms and volume at 0 K. The melts were cooled under a load, which was chosen to bring six trial glasses near their measured densities. So fast a quench leaves more disorder than a real glass has, and the composition may really crystallise or unmix.", "cell": "Number 4 of 6. One cell's values scatter about the glass's.", "atoms_in_the_cell": {"Ga": 10, "Te": 87}, "structure": {"method": "A learned potential's quench, last relaxed in r²SCAN+rVV10 by our DFT code.", "cubic_cell_side_angstrom": 15.189, "positions_angstrom": {"Ga": [[2.96, 14.17, 7.0], [6.39, 8.92, 1.28], [8.51, 7.22, 9.82], [11.56, 0.75, 2.06], [3.85, 11.26, 1.24], [2.99, 7.15, 14.83], [4.29, 14.48, 3.45], [10.59, 12.48, 4.75], [4.99, 5.39, 8.51], [12.49, 9.89, 6.32]], "Te": [[3.54, 8.08, 10.81], [3.11, 6.96, 7.61], [10.38, 4.19, 4.83], [14.57, 4.92, 8.05], [5.34, 8.15, 14.17], [12.72, 2.86, 7.98], [1.94, 1.14, 5.92], [2.27, 4.42, 4.17], [2.36, 10.94, 4.83], [4.49, 1.83, 4.19], [1.77, 14.56, 2.83], [3.36, 4.48, 14.9], [12.79, 10.42, 10.15], [0.45, 8.05, 5.34], [10.11, 2.77, 13.96], [5.52, 13.26, 1.52], [1.84, 10.82, 8.96], [13.99, 4.79, 10.94], [1.53, 8.15, 1.57], [5.85, 1.0, 0.19], [13.3, 9.99, 14.42], [13.72, 2.1, 3.14], [7.59, 13.86, 10.33], [4.33, 11.9, 9.51], [12.82, 4.32, 1.48], [1.38, 11.91, 2.08], [2.63, 2.54, 8.24], [1.45, 12.78, 14.25], [1.38, 7.66, 12.68], [7.13, 12.59, 12.78], [6.98, 2.64, 2.87], [13.66, 9.57, 3.98], [7.88, 15.08, 3.9], [13.26, 13.72, 1.86], [10.09, 8.48, 6.04], [7.96, 10.91, 0.67], [1.22, 4.82, 12.37], [7.18, 6.6, 7.56], [4.84, 5.68, 11.12], [1.09, 0.98, 14.82], [10.23, 7.67, 1.7], [11.53, 12.14, 7.16], [1.68, 1.68, 12.21], [9.34, 10.91, 11.93], [8.51, 10.8, 4.69], [6.99, 14.68, 6.47], [14.19, 8.98, 8.11], [7.74, 7.09, 2.77], [0.93, 12.41, 6.82], [7.94, 5.77, 11.98], [11.73, 6.59, 4.68], [13.06, 15.11, 7.65], [10.99, 6.86, 9.14], [6.36, 1.41, 11.44], [11.93, 8.09, 11.44], [5.68, 9.14, 7.37], [10.56, 5.47, 13.06], [3.57, 14.58, 9.49], [10.17, 3.61, 2.06], [13.7, 14.53, 4.64], [8.55, 3.9, 7.68], [8.08, 10.63, 7.59], [8.92, 3.05, 10.28], [1.16, 3.4, 1.09], [6.69, 3.11, 13.71], [10.36, 14.56, 11.1], [6.08, 5.16, 1.49], [12.82, 2.19, 14.36], [3.95, 6.38, 5.02], [4.9, 14.8, 13.12], [15.08, 14.3, 9.3], [3.59, 10.7, 13.91], [9.68, 15.06, 0.25], [14.42, 7.55, 15.18], [11.39, 13.35, 14.13], [14.62, 1.89, 10.5], [4.37, 9.31, 2.88], [12.99, 15.16, 12.51], [14.79, 11.32, 12.54], [9.5, 8.99, 14.54], [7.44, 9.57, 10.4], [10.75, 15.14, 4.62], [14.87, 5.38, 4.95], [11.58, 11.61, 2.46], [9.89, 0.89, 8.79], [4.86, 12.92, 5.6], [5.37, 2.95, 7.79]]}}, "density": {"method": "The volume that VASP's r²SCAN+rVV10 gave after the learned potential's quench.", "known_error": "It was about 4% under the measured density in 32 chalcogenide glasses and films.", "g_per_cm3": 5.59}, "thermal_conductivity": {"method": "Calculated by the harmonic theory of Allen and Feldman, in r²SCAN+rVV10 without spin, by our plane-wave PAW DFT code. That relaxed the cell's atoms again at its volume, to 0.003 eV/Å, and found its force constants by perturbation theory, at 420 eV and Γ. They were interpolated to 4×4×4 wavevectors. The long-ranged forces of the Born charges are left out in this cell, where the filled and empty levels at that k-point, which may be a defect's, lie within 0.5 eV, and the levels there are smeared by 0.05 eV. A mode's diffusivity sums its couplings to the others by the heat flux, and we gave that sum's delta function a Gaussian's standard deviation of 0.27 meV, which is four spacings of the lower half of the modes. The modes have Bose–Einstein statistics, and the structure is frozen at every temperature. Anharmonicity, the long free paths of sound waves, any electrons' heat and a film's interfaces are left out.", "known_error": "It usually reads low, and it failed its check on changes. For about 35 chalcogenide glasses and films at room temperature, it gave a median of about 0.75 of the measured value, and 0.6 to 1.15 for eight in ten. Most bulk selenides read about 0.7, as did Ge₂Sb₂Te₅, the best-measured film, while one laboratory's films and two Te-rich glasses mostly read high. It followed the changes among bulk Ge–Ga–Se glasses, but among like tellurides it did worse than assuming none. Other temperatures are unchecked, and many such glasses soften or crystallise below 600 K.", "at_300_k_w_per_m_k": 0.117, "along_x_y_and_z_at_300_k_w_per_m_k": [0.103, 0.125, 0.123], "by_temperature_w_per_m_k": {"100 K": 0.111, "150 K": 0.115, "200 K": 0.116, "250 K": 0.117, "300 K": 0.117, "400 K": 0.117, "500 K": 0.118, "600 K": 0.118}}, "run_times": ["r²SCAN+rVV10 relaxation, perturbation theory and Allen–Feldman sums in our DFT code (97 atoms): 4,247 s on 16 vCPUs (AMD EPYC)."]}